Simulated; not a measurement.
{"formula": "Rb4ScPu3Se8", "space_group": "R-3m", "property": "magnetic ground state among collinear orders", "method": {"name": "r²SCAN+rVV10", "program": "dft", "known_error": "On compounds of Ce, Yb and the actinides in our tests, it told rightly whether a magnet has a net moment or is an antiferromagnet in 29 of 41, and gave moments to 30 of 43 that have no magnetic order."}, "notes": ["The moments are spins alone, and a site's is that within a sphere whose radius is about 0.4 of its atom's shortest bond.", "A label such as Se1 counts that element's sites, in the structure's order.", "The values with spin–orbit coupling rest on a further run, with no atom moved and the spins started along c. All the others leave it out. A small change in an actinide's spin doesn't show that the coupling matters little.", "A partly filled 5f shell has several states in r²SCAN, and a calculation can end in one that is up to 0.1 eV per atom above the lowest, with another gap and another ranking of the magnetic orders.", "The moments on plutonium are the spins alone, without the orbital moment, which opposes the spin and is usually as large or larger. The real moments on plutonium, and their order, may be quite different, or they may vanish. With five 5f electrons plutonium's real moment is about 1 μB at most, and with six it is zero, so a larger spin here doesn't mean a larger real moment.", "r²SCAN puts the filled 5f levels of plutonium too high and the empty ones too low, so the real gap may be much wider than r²SCAN's.", "With spin–orbit coupling a gap in r²SCAN+rVV10 is usually too narrow, so it needn't be nearer the real one than the gap without."], "caution": "Some of these results are doubtful; see the notes after them.", "values": {"magnetic_order": "ferromagnetic", "kind_of_order_is_decided_in_this_method": false, "net_moment_μB_per_formula_unit": 15.0, "magnetisation_T": 0.36, "site_moments_μB": {"Pu": 4.83, "Se1": -0.08, "Se2": -0.05}, "with_spin_orbit": {"sizes_of_spin_moments_μB": {"Pu": 4.65}, "net_spin_moment_μB_per_formula_unit": 14.56}, "without_it_on_the_same_k_points": {"sizes_of_spin_moments_μB": {"Pu": 4.83}, "net_spin_moment_μB_per_formula_unit": 15.0}}, "structure": {"cell": {"a": 8.479, "c": 23.584}, "sites": [["Rb", "3a", 0, 0, 0], ["Rb", "9e", 0.5, 0, 0], ["Sc", "3b", 0, 0, 0.5], ["Pu", "9d", 0.5, 0, 0.5], ["Se", "6c", 0, 0, 0.2342], ["Se", "18h", 0.1589, 0.8411, 0.5647]], "relaxed_in": "r²SCAN+rVV10", "starting_structure": "a calculated one from the Alexandria database"}, "ground_state": {"method": "r²SCAN+rVV10", "program": "dft", "energy_above_hull_meV_per_atom": 5}, "notes_on_the_results": {"notes": ["By their coarse meshes of k-points, the list's energies can be several meV off.", "The magnetic order is undecided, since the lowest states are too close to rank with confidence. One of them has opposed spins and no net moment, and the values are for another.", "This is the lowest state found from six collinear starts. The list's distances and energies, per Pu, are from rougher runs with fewer k-points, on the structure relaxed from parallel spins. With the full k-points, and relaxed only where that promised a gain, the best other state lies within 0.1 meV per Pu of it. The list leaves out further states, from +22 up."]}}